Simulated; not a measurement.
{"formula": "SbICl6", "space_group": "P-1", "property": "orbital make-up of the electronic states", "method": {"name": "r²SCAN+rVV10, with Löwdin's projections of the states", "program": "our DFT code", "known_error": "In our tests on 61 crystals, our DFT code and VASP agreed within 0.05 eV on a centre and 1 point on a share nine times in ten, but another choice of orbitals often changes a share by 10 to 60% of itself, and typically moves a centre by 0.1 eV, or by 0.3 for an early metal's d and 0.7 for a metal's p."}, "notes": ["Our DFT code projects the states on free atoms' orbitals, made orthogonal by Löwdin's method, and our own script averages over energy, so counts and shares are approximate.", "A shell's centre is the mean energy of the middle 80% of its filled states, over all its element's atoms, and its marks are the means around their 10% and 90% points. Its count includes its share of the bonds, so a formally empty shell has one too.", "Energies are from the valence-band top, and states are counted down to −17 eV. A shell may have gaps between its marks, so its centre is a mean and needn't be a level. Weight in a distant band can pull a mark far out, and the centre too.", "The shares of the highest filled and the lowest empty state are means over any states that are degenerate with them. Those within 0.3 eV can differ, since a flatter band nearby can outweigh that state.", "The rest of the states lies in shells that aren't named, such as most elements' outer s, or in no orbital, as between the atoms.", "These states are calculated without spin–orbit coupling, which would split I 5p and Sb 5p.", "The remaining notes are on the crystal's structure and ground state.", "The gap of a halide in r²SCAN+rVV10 is typically 25 to 35% too narrow, by our tests.", "With spin–orbit coupling a gap in r²SCAN+rVV10 is usually too narrow, so it needn't be nearer the real one than the gap without."], "caution": "The crystal's structure or ground state is in some doubt; see the notes after the results.", "values": {"filled_shells": {"Sb 5s": {"electrons_per_atom": 1.3, "centre_eV": -10.69, "lower_mark_eV": -16.2, "upper_mark_eV": -8.2}, "Sb 5p": {"electrons_per_atom": 2.2, "centre_eV": null, "lower_mark_eV": null, "upper_mark_eV": -4.0}, "I 5p": {"electrons_per_atom": 4.7, "centre_eV": -1.05, "lower_mark_eV": -4.9, "upper_mark_eV": -0.1}, "Cl 3p": {"electrons_per_atom": 5.3, "centre_eV": -2.25, "lower_mark_eV": -4.9, "upper_mark_eV": -0.9}}, "shares_within_0.3_eV_of_the_valence_band_top_percent": {"I 5p": 74, "Cl 3p": 24, "Sb 5p": 1, "the rest": 1}, "shares_within_0.3_eV_of_the_conduction_band_bottom_percent": {"Cl 3p": 60, "Sb 5s": 32, "I 5p": 3, "the rest": 4}, "shares_of_the_highest_filled_state_percent": {"I 5p": 73, "Cl 3p": 26, "Sb 5p": 1, "the rest": 1}, "shares_of_the_lowest_empty_state_percent": {"Cl 3p": 61, "Sb 5s": 35, "the rest": 5}}, "structure": {"cell": {"a": 6.538, "b": 7.08, "c": 6.817, "alpha": 105.85, "beta": 93.8, "gamma": 120.81}, "sites": [["Sb", "1a", 0, 0, 0], ["I", "1g", 0, 0.5, 0.5], ["Cl", "2i", 0.1433, 0.7247, 0.8989], ["Cl", "2i", 0.2328, 0.2083, 0.7959], ["Cl", "2i", 0.346, 0.2343, 0.2897]], "relaxed_in": "r²SCAN+rVV10", "starting_structure": "a calculated one from the Alexandria database"}, "ground_state": {"method": "r²SCAN+rVV10", "program": "our DFT code", "energy_above_hull_meV_per_atom": 38, "magnetic_order": "none"}, "notes_on_the_results": {"notes": ["Part of Sb 5p lies far down, among the s bands, which pull its lower mark down to −15.0 eV, and can pull its centre too, which comes out at −7.61 eV, so neither is given as a value.", "The remaining notes are on the crystal's structure and ground state.", "The crystal's relaxation moved far from the starting structure."]}, "run_times": {"this_property": ["Our DFT code, r²SCAN+rVV10 single point with density of states (8 atoms, 100 k-points, 900-point k-mesh for the density of states): 45 s on 16 vCPUs (Intel Xeon)."]}}